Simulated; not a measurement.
{"formula": "TeSe2", "space_group": "P2_1/c", "property": "effective masses", "method": {"name": "r²SCAN+rVV10 without spin–orbit coupling or phonons, as the bare bands' conductivity masses, averaged over each edge's carriers at 300 K", "program": "The DFT code and BoltzTraP2 26.3.1", "known_error": "In our tests against HSE06 with spin–orbit coupling, r²SCAN's mean masses were 8% off for the electrons of 12 semiconductors and 13% off for the holes of nine, which were mostly too light."}, "notes": ["A carrier's mass is the harmonic mean over directions.", "The distance to the next band is the least at one k-point, among the states within 0.1 eV of the edge.", "Spin–orbit coupling on its heavy atoms can change the masses markedly.", "Coordinates of k are in the reciprocal axes of the conventional cell.", "The remaining notes are on the crystal's structure and ground state.", "Without spin–orbit coupling, a narrow gap in r²SCAN+rVV10 of a compound of Sb, Te, Hg or Tl can be too wide as well as too narrow."], "values": {"electron_mass_mₑ": 0.57, "electron_masses_by_direction_mₑ": {"at 6° from c": 0.28, "along b": 1.1, "at 6° from the normal to the bc plane": 1.2}, "electron_density_of_states_mass_mₑ": 1.4, "effective_density_of_conduction_states_at_300_K_per_cm3": 4.1e+19, "conduction_bottom_at": "Γ", "distance_to_the_next_conduction_band_eV": 0.09, "hole_mass_mₑ": 0.86, "hole_masses_by_direction_mₑ": {"at 7° from [101]": 0.53, "along b": 0.75, "at 21° from [10−1]": 3.5}, "hole_density_of_states_mass_mₑ": 1.9, "effective_density_of_valence_states_at_300_K_per_cm3": 6.5e+19, "valence_top_at": "near k = (0.39, 0, 0.17)", "distance_to_the_next_valence_band_eV": 0.0}, "structure": {"cell": {"a": 8.548, "b": 6.467, "c": 6.736, "beta": 104.9}, "sites": [["Te", "4e", 0.2478, 0.0043, 0.0337], ["Se", "4e", 0.1313, 0.5395, 0.8578], ["Se", "4e", 0.3453, 0.1164, 0.6096]], "relaxed_in": "r²SCAN+rVV10", "starting_structure": "a calculated one from the Open Quantum Materials Database"}, "ground_state": {"method": "r²SCAN+rVV10", "program": "dft", "energy_above_hull_meV_per_atom": 53, "magnetic_order": "none"}, "notes_on_the_results": {"notes": ["The remaining notes are on the crystal's structure and ground state.", "The crystal lies 53 meV per atom above another structure of this formula, one from the Materials Project in space group C2."]}, "run_times": {"this_property": ["r²SCAN+rVV10 single point with band energies, 6 runs (12 atoms, 72 k-points): from 7 s (bands at 53 k-points) to 36 s (bands at 265 k-points) on 16 vCPUs, summing to 2.5 min.", "r²SCAN+rVV10 single point with band energies (12 atoms, 72 k-points, bands at 1 k-point): 16 s on 4 vCPUs (Intel Xeon).", "BoltzTraP2, band interpolation and Boltzmann transport (12 atoms, 7 bands, 786 irreducible k-points): 26 s on 4 vCPUs (AMD EPYC).", "Together these used 43 vCPU-minutes."]}}